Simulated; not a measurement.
{"formula": "Sr2ZnSbAs", "space_group": "Cmc2_1", "property": "electric field gradients and quadrupole couplings", "method": {"name": "r²SCAN+rVV10", "program": "dft", "known_error": "In our tests on 74 crystals, 83 quadrupole couplings of various elements lay typically 10% from the measured ones, and within 25% four times in five, though small ones can be far off."}, "notes": ["The gradients are for atoms at rest. Vzz is the tensor's principal value of largest size. A coupling is the size of eQVzz/h, for the isotope's tabulated quadrupole moment Q (Stone, IAEA, INDC(NDS)-0833, 2021). A site's number counts its element's sites in the structure's order.", "Spin–orbit coupling is left out, which can move the gradients at and beside Sb. In our tests it moved some heavy elements' by next to nothing, and Bi's in Bi₂Se₃ by over half."], "caution": "Some of these results are doubtful; see the notes after them.", "values": {"sites": {"Sr1": {"Vzz_1e21_V_per_m2": -2.51, "asymmetry": 0.87, "isotope": "87Sr", "quadrupole_coupling_size_MHz": 18.5, "highest_NQR_line_MHz": 2.89}, "Sr2": {"Vzz_1e21_V_per_m2": 4.07, "asymmetry": 0.54, "isotope": "87Sr", "quadrupole_coupling_size_MHz": 30.0, "highest_NQR_line_MHz": 4.88}, "Zn": {"Vzz_1e21_V_per_m2": -2.51, "asymmetry": 0.41, "isotope": "67Zn", "quadrupole_coupling_size_MHz": 7.42, "highest_NQR_line_MHz": 2.16}, "Sb": {"Vzz_1e21_V_per_m2": -22.8, "asymmetry": 0.68, "isotope": "121Sb", "quadrupole_coupling_size_MHz": 299, "highest_NQR_line_MHz": 83.4}, "As": {"Vzz_1e21_V_per_m2": -13.1, "asymmetry": 0.82, "Vzz_axis": "at 86° to its shortest bond (to Zn)", "isotope": "75As", "quadrupole_coupling_size_MHz": 98.3, "highest_NQR_line_MHz": 54.4}}}, "structure": {"cell": {"a": 4.46, "b": 16.571, "c": 7.904}, "sites": [["Sr", "4a", 0, 0.0339, 0], ["Sr", "4a", 0, 0.2193, 0.3568], ["Zn", "4a", 0, 0.409, 0.1536], ["Sb", "4a", 0, 0.429, 0.7935], ["As", "4a", 0, 0.1625, 0.728]], "relaxed_in": "r²SCAN+rVV10", "starting_structure": "a calculated one from the Open Quantum Materials Database"}, "ground_state": {"method": "r²SCAN+rVV10", "program": "dft", "energy_above_hull_meV_per_atom": 23, "magnetic_order": "none"}, "notes_on_the_results": {"notes": ["By Löwdin's projections, As's p orbital along the axis of Vzz holds 1.49 electrons, and the two across it 1.38 each on average. These counts move charge from anions to cations, so they compare only between sites with like neighbours, and to about 0.03 electron. In our tests an imbalance of under 0.2 electron followed the gradient poorly.", "Where the asymmetry is near 1, Vzz's sign and axis say little.", "The remaining notes are on the crystal's structure and ground state.", "In r²SCAN+rVV10, a gap as narrow as this crystal's is often half the real one, or less."]}, "run_times": {"this_property": ["r²SCAN+rVV10 single point with electric field gradients (10 atoms, 160 k-points): 32 s on 4 vCPUs (AMD EPYC).", "r²SCAN+rVV10 single point (10 atoms, 160 k-points): 53 s on 4 vCPUs (AMD EPYC).", "Together these used 5.7 vCPU-minutes."]}}